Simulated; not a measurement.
{"formula": "Hf2NbMn3", "space_group": "Amm2", "property": "magnetic ground state among collinear orders", "method": {"name": "r²SCAN", "program": "dft", "known_error": "On metals of V to Ni other than oxides and halides in our tests, it told rightly whether a magnet has a net moment or is an antiferromagnet in 82 of 96, made strong magnets' net moments 14% too large on average, and gave moments to 13 of 22 that have no magnetic order. Its competing phases and elements may have used any of our builds. Put on one zero, their energies agreed within 0.13 meV per atom in nine of ten, but about one magnetic run in fifty ended in another state."}, "notes": ["The moments are spins alone, and a site's is that within a sphere whose radius is about 0.4 of its atom's shortest bond.", "A label such as Hf1 counts that element's sites, in the structure's order.", "The values with spin–orbit coupling rest on a further run, with no atom moved and the spins started along c. All the others leave it out.", "Plain r²SCAN's moments in the antiferromagnetic metals that we tested were about right where the measured ones are large, but 1 to 2 μB too high where those are about 2 μB or less. Plain r²SCAN also gives moments, small or large, to many metals that have no magnetic order.", "r²SCAN's large moments on Mn made several metals' volumes over 5% too large in our tests."], "caution": "Some of these results are doubtful; see the notes after them.", "structure": {"cell": {"a": 8.496, "b": 5.298, "c": 8.997}, "sites": [["Hf", "4c", 0.1914, 0, 0], ["Hf", "4c", 0.3216, 0, 0.3229], ["Nb", "4d", 0, 0.2436, 0.2537], ["Mn", "2a", 0, 0, 0.4994], ["Mn", "2b", 0.5, 0, 0.8354], ["Mn", "4c", 0.2629, 0, 0.6608], ["Mn", "4e", 0.5, 0.2444, 0.0771]], "relaxed_in": "r²SCAN", "starting_structure": "a calculated one, made by putting other elements into a structure from the Materials Project or the Crystallography Open Database and relaxing it with the learned potential PET-OMat"}, "values": {"magnetic_order": "antiferromagnetic", "kind_of_order_is_decided_in_this_method": false, "net_moment_μB_per_formula_unit": 0.0, "site_moments_μB": {"Hf1": [0.17, -0.17], "Hf2": [0.04, -0.04], "Nb": [0.19, -0.19], "Mn1": [2.59, -2.59], "Mn2": [3.25, -3.25], "Mn3": [3.15, -3.15], "Mn4": [3.1, -3.1]}, "with_spin_orbit": {"sizes_of_spin_moments_μB": {"Hf": {"from": 0.05, "to": 0.16}, "Nb": 0.19, "Mn": {"from": 2.59, "to": 3.25}}}, "without_it_on_the_same_k_points": {"sizes_of_spin_moments_μB": {"Hf": {"from": 0.05, "to": 0.16}, "Nb": 0.19, "Mn": {"from": 2.59, "to": 3.25}}}, "list_of_orders": [{"order": "spins opposed in all of the Mn2–Mn3 pairs at 2.49 Å, all of the Mn2–Mn4 pairs at 2.53 Å, all at 2.64 Å and none of the Mn1–Mn3 pairs at 2.71 Å", "energy_meV_per_magnetic_atom": 0}, {"order": "spins opposed in all of the Mn2–Mn3 pairs at 2.49 Å, all of the Mn2–Mn4 pairs at 2.53 Å, all at 2.64 Å and all of the Mn1–Mn3 pairs at 2.71 Å", "energy_meV_per_magnetic_atom": 20}, {"order": "spins opposed in all of the Mn2–Mn3 pairs at 2.49 Å, half of the Mn2–Mn4 pairs at 2.53 Å, half at 2.64 Å and none of the Mn1–Mn3 pairs at 2.71 Å", "energy_meV_per_magnetic_atom": 21}, {"order": "the ground state's order (spins opposed in all of the Mn2–Mn3 pairs at 2.49 Å, all of the Mn2–Mn4 pairs at 2.53 Å, none at 2.64 Å and all of the Mn1–Mn3 pairs at 2.71 Å)", "energy_meV_per_magnetic_atom": 38}]}, "ground_state": {"method": "r²SCAN", "program": "dft", "energy_above_hull_meV_per_atom": 45}, "notes_on_the_results": {"notes": ["By their coarse meshes of k-points, the list's energies can be several meV off.", "The magnetic order is undecided, since the lowest states are too close to rank with confidence. One of them has a net moment of 2.6 μB per formula unit, and the values are for another. Spins are opposed in all of the Mn2–Mn4 pairs at 2.53 Å and in all of the Mn3–Mn4 pairs at 2.54 Å.", "This is the lowest state found from 34 collinear starts. The list's distances and energies, per Mn, are from rougher runs with fewer k-points, on the structure relaxed from parallel spins. With the two compared states relaxed and with the full k-points, this state lies 12.9 meV per Mn below the state that parallel spins led to. The order that is lowest in the list ends 12.9 meV per Mn above this one. Some spins of a parallel start turned over by themselves, so there is no relaxed parallel state to compare with. The list leaves out further states, from +25 up.", "This order ends lower than in the list, after a relaxation that strains the crystal by up to 2.4% and shifts atoms by up to 0.14 Å."]}}